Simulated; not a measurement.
{"formula": "C2H5N3O4S2", "space_group": "P2_12_12_1", "property": "spin–orbit splittings at the band edges", "method": {"name": "r²SCAN with spin–orbit coupling", "program": "dft", "known_error": "In our tests on 11 semiconductors with no atom heavier than tellurium, r²SCAN's split-off energies were typically 5% under the measured ones (in Carrier and Wei, arXiv:cond-mat/0403409), while its gaps are usually too narrow, and its spin splittings have had only one test against measurement (Sakano et al., arXiv:1205.3005)."}, "notes": ["The bands, and so the gap, were made self-consistent with spin–orbit coupling, with no atom moved.", "Coordinates of k are in the reciprocal axes of the conventional cell.", "The remaining notes are on the crystal's structure and ground state.", "In a crystal of molecules, the gap in r²SCAN+rVV10 was typically 35 to 45% narrower than by G₀W₀ in our tests."], "values": {"r²SCAN_gap_without_the_coupling_eV": 4.35, "r²SCAN_gap_with_the_coupling_eV": 4.35, "valence_top_at": "near k = (0.42, 0, 0)", "conduction_bottom_at": "near k = (0, 0, 0.33)", "valence_spin_splitting_meV": 0, "conduction_spin_splitting_meV": 0}, "structure": {"cell": {"a": 5.116, "b": 10.153, "c": 12.91}, "sites": [["C", "4a", 0.0716, 0.1644, 0.3715], ["C", "4a", 0.1825, 0.8625, 0.1467], ["H", "4a", -0.0042, 0.0564, 0.7115], ["H", "4a", 0.1101, 0.455, 0.4448], ["H", "4a", 0.151, 0.0658, 0.3695], ["H", "4a", 0.1723, 0.1705, 0.9717], ["H", "4a", 0.1855, 0.9481, 0.6364], ["O", "4a", 0.1068, 0.133, 0.9041], ["O", "4a", 0.2003, 0.4333, 0.0104], ["O", "4a", 0.2298, 0.2174, 0.0869], ["O", "4a", 0.2307, 0.4101, 0.1986], ["N", "4a", 0.036, 0.3715, 0.4096], ["N", "4a", 0.1565, 0.0398, 0.6666], ["N", "4a", 0.1819, 0.2607, 0.4192], ["S", "4a", 0.2008, 0.6427, 0.5976], ["S", "4a", 0.2209, 0.7025, 0.1895]], "relaxed_in": "r²SCAN+rVV10", "starting_structure": "a measured one from the Crystallography Open Database"}, "ground_state": {"method": "r²SCAN+rVV10", "program": "dft", "energy_above_hull_meV_per_atom": 168, "magnetic_order": "none"}, "notes_on_the_results": {"notes": ["Without the coupling, neither edge is a threefold level that lies clear of the other bands, so no split-off energy is given.", "Spins at the valence edge: the band's two branches lie within 1 meV of each other. The edge lies 0.102 Å⁻¹ from the zone-boundary point k = (0.5, 0, 0), where time reversal makes them meet, and 14 meV higher than the band there. That is more than the splitting, so the edge has been moved by something else, and no linear coefficient describes it.", "Spins at the conduction edge: the band's two branches lie within 1 meV of each other. The edge lies 0.081 Å⁻¹ from the zone-boundary point k = (0, 0, 0.5), where time reversal makes them meet, and 1.3 meV lower than the band there. That is more than the splitting, so the edge has been moved by something else, and no linear coefficient describes it."]}, "run_times": {"this_property": ["r²SCAN single point (64 atoms, 16 k-points): 63 s on 4 vCPUs (Intel Xeon).", "r²SCAN single point (64 atoms, 60 k-points): 38 s on 16 vCPUs (Intel Xeon).", "r²SCAN single point with band energies, 2 runs (64 atoms, 16 k-points): 28 s (bands at 17 k-points) and 84 s (bands at 52 k-points) on 16 vCPUs (Intel Xeon).", "r²SCAN+SOC single point with band energies (64 atoms, 16 k-points, with a search for the band edges over many further k-points): 8.0 min on 16 vCPUs (Intel Xeon).", "Together these used 2.9 vCPU-hours."]}}